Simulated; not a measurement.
{"formula": "Cs2LiVO4", "space_group": "Cmc2_1", "property": "Seebeck coefficient against doping and temperature", "of": {"carriers": "holes"}, "method": {"name": "Boltzmann equation at a constant relaxation time, on HSE06's bands with spin–orbit coupling, as our own script fitted them to its levels and r²SCAN's", "program": "The DFT code and BoltzTraP2 26.3.1", "known_error": "In our only tests with gaps over 1 eV in r²SCAN, on three oxides and TiCoSb, whose gaps reach 2.2 eV, it fell short of all 14 measured coefficients, typically by a third. Our checks add no k-points between the lines that a note describes, so a value can occasionally be off by several times what they show, above all where many bands cross near an edge, as in a supercell."}, "notes": ["Each mass is that of one parabolic band with as many holes and the same conductivity or Seebeck coefficient.", "While one sign of carrier conducts, the coefficient depends on how the relaxation time changes with energy, and not on its length. The second set of values has scattering in proportion to the density of states, which in doped crystals missed measurements by more, nearly always falling short, and sometimes had the wrong sign.", "Doping only moves the Fermi level in the static crystal's bands, which is crude at 10²¹ per cm³. Phonon drag and polarons are left out, and whether the crystal can be so doped or so heated isn't calculated.", "The remaining notes are on the crystal's structure and ground state.", "In a chromate or an alkali metal's vanadate, the gap in r²SCAN can be too wide, as four were by 15 to 23% in our tests."], "caution": "Some of these results are doubtful; see the notes after them.", "values": {"net_doping_per_cm3": [1e+18, 1e+19, 1e+20, 1e+21], "seebeck_coefficient_microvolt_per_K": {"300 K": [769, 571, 372, 174], "600 K": [823, 625, 426, 228], "900 K": [856, 658, 459, 261]}, "seebeck_coefficient_with_scattering_by_density_of_states_microvolt_per_K": {"300 K": [742, 544, 346, 149], "600 K": [808, 609, 411, 214], "900 K": [851, 653, 454, 258]}, "seebeck_coefficient_by_axis_microvolt_per_K": {"a": {"300 K": [770, 571, 372, 172], "600 K": [817, 618, 420, 220], "900 K": [848, 650, 451, 252]}, "b": {"300 K": [null, null, null, null], "600 K": [null, null, null, null], "900 K": [null, null, null, null]}, "c": {"300 K": [763, 565, 368, 181], "600 K": [853, 655, 457, 262], "900 K": [887, 689, 490, 293]}}, "conductivity_over_relaxation_time_1e18_per_ohm_m_s": {"300 K": [0.0041, 0.041, 0.4, 3.7], "600 K": [0.0025, 0.025, 0.25, 2.3], "900 K": [0.0018, 0.018, 0.17, 1.6]}, "conductivity_over_relaxation_time_by_axis_1e18_per_ohm_m_s": {"a": {"300 K": [0.01, 0.1, 1.0, 9.5], "600 K": [0.0062, 0.062, 0.61, 5.7], "900 K": [0.0042, 0.042, 0.41, 3.9]}, "b": {"300 K": [null, null, null, null], "600 K": [null, null, null, null], "900 K": [null, null, null, null]}, "c": {"300 K": [0.0018, 0.018, 0.18, 1.6], "600 K": [0.0012, 0.012, 0.12, 1.2], "900 K": [0.001, 0.01, 0.1, 0.98]}}, "fermi_level_below_the_valence_band_top_eV": {"300 K": [-0.18, -0.12, -0.06, 0.01], "600 K": [-0.41, -0.29, -0.17, -0.05], "900 K": [-0.66, -0.48, -0.3, -0.12]}, "conductivity_mass_in_electron_masses": {"300 K": [7.0, 7.0, 7.0, 7.5], "600 K": [11, 11, 11, 12], "900 K": [16, 16, 16, 17]}, "seebeck_mass_in_electron_masses": {"300 K": [8.4, 8.4, 8.4, 7.6], "600 K": [6.4, 6.4, 6.4, 6.1], "900 K": [5.5, 5.5, 5.5, 5.3]}, "highest_power_factor_over_relaxation_time_1e10_W_per_m_K2_s": {"300 K": 11, "600 K": 12, "900 K": 11}, "doping_at_that_power_factor_per_cm3": {"300 K": 9e+20, "600 K": 1e+21, "900 K": 1e+21}, "seebeck_coefficient_at_that_power_factor_microvolt_per_K": {"300 K": 187, "600 K": 228, "900 K": 261}, "gap_of_these_bands_eV": 5.63}, "structure": {"cell": {"a": 6.029, "b": 12.244, "c": 8.2}, "sites": [["Cs", "4a", 0, 0.0704, 0], ["Cs", "4a", 0, 0.3935, 0.1363], ["Li", "4a", 0, 0.2044, 0.4144], ["V", "4a", 0, 0.2999, 0.6961], ["O", "4a", 0, 0.1629, 0.6508], ["O", "4a", 0, 0.3612, 0.5084], ["O", "8b", 0.2344, 0.3356, 0.8021]], "relaxed_in": "r²SCAN", "starting_structure": "a measured one from the Crystallography Open Database"}, "ground_state": {"method": "r²SCAN", "program": "dft", "energy_above_hull_meV_per_atom": 0, "magnetic_order": "none"}, "notes_on_the_results": {"notes": ["The holes are so heavy that they may hop rather than move in bands, which the calculation assumes.", "The bands are r²SCAN's, corrected by a fit to HSE06's own levels at 34 k-points. Near the edges the fit misses a point that is left out of it by about 2 meV, on average.", "The bands have a gap of 5.63 eV, against a gap of 4.42 eV in r²SCAN with spin–orbit coupling.", "Within 0.3 eV of their top, the valence bands have maxima at the zone-boundary point k = (0, 1, 0) (one valley), at the zone-boundary point k = (0, 0, 0.5) (one valley, 0.03 eV lower), at the zone-boundary point k = (0, 1, 0) (one valley, 0.09 eV lower), at the zone-boundary point k = (0, 1, 0.5) (one valley, in one spin–orbit branch, 0.21 eV lower) and further off at other points. Here k is in the reciprocal axes of the conventional cell. Valleys with a barrier of under 15 meV between them count as one. Where the coupling parts the spins, a valley that is named for a point may lie beside it. Where two bands cross, the interpolation can make the crossing look like a valley.", "The sums count the calculated bands' states within 1.2 eV of the band edges, with BoltzTraP2's limit on the Fermi function's argument (fd._FD_XMAX) set to 60. For the second set, our script finds the mean squared velocity at each energy in bins of 0.005 meV, on up to eight randomly shifted k-meshes.", "BoltzTraP2 interpolated the bands from 144 k-points that symmetry leaves distinct, and misses further points near the edges by about 1 meV. The crystal's lattice planes lie up to 8.2 Å apart, so each k-point near a band edge was put on a line of 16 across the zone, at right angles to those planes. As a check, the sums were repeated with lines of half as many, and with a Fourier series that is smoother from one line to the next, each time with other random shifts. That changes the given tables of Seebeck coefficients and conductivities by 5% or less, with a coefficient's size taken as at least 86 μV/K and at most 500. The values along an axis are null wherever it conducts under 2% as well as the best, since the fit's errors of a few meV can exceed the bands' own dispersion along it.", "The values without an axis are for grains of all orientations side by side. It can conduct under 5% as well along b as it does at best, so the coefficient there is of little use.", "The highest power factor is sought among the dopings of 10¹⁷ to 10²¹ per cm³ that give the coefficient the carriers' own sign, and leave the Fermi level within 0.5 eV of the gap. At 600 and 900 K it is still rising at one of those limits."]}, "run_times": {"this_property": ["r²SCAN+SOC single point with band energies, 4 runs (16 atoms, 45 k-points): from 9 s (bands at 8 k-points) to 46 s (bands at 36 k-points) on 16 vCPUs, summing to 1.8 min.", "Gaussian-process model of a hybrid's correction to the bands, 3 runs: 2 s each on 4 vCPUs (AMD EPYC), summing to 6 s.", "HSE06+SOC single point with band energies, 2 runs (16 atoms, 18 k-points, light settings): 95 s (bands at 8 k-points) and 3.1 min (bands at 18 k-points) on 16 vCPUs (AMD EPYC).", "r²SCAN+SOC single point with band energies (16 atoms, 45 k-points, bands at 111 k-points): 2.7 min on 16 vCPUs (Intel Xeon).", "BoltzTraP2, band interpolation and Boltzmann transport, 3 runs (16 atoms, 34 bands): from 43 s (144 irreducible k-points) to 51 s (78 irreducible k-points) on 4 vCPUs (AMD EPYC), summing to 2.3 min.", "BoltzTraP2, band interpolation and search for valleys (16 atoms, 34 bands, 39 irreducible k-points): 2 s on 4 vCPUs (AMD EPYC).", "Together these used 2.6 vCPU-hours."]}}